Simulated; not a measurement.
{"formula": "Ti5TaC4", "space_group": "C2/m", "property": "magnetic ground state among collinear orders", "method": {"name": "r²SCAN", "program": "dft", "known_error": "On metals with no moment on V to Ni or in an f shell in our tests, it told rightly whether a magnet has a net moment or is an antiferromagnet in 4 of 7, gave moments to 7 of 18 that have no magnetic order, and made weak magnets' moments several times too large. Its competing phases and elements may have used one too. Put on one zero, their energies agreed within 0.13 meV per atom in nine of ten, but about one magnetic run in fifty ended in another state."}, "notes": ["The moments are spins alone, and a site's is that within a sphere whose radius is about 0.4 of its atom's shortest bond.", "A label such as Ti1 counts that element's sites, in the structure's order.", "The values with spin–orbit coupling rest on a further run, with no atom moved and the spins started along c. All the others leave it out."], "caution": "Some of these results are doubtful; see the notes after them.", "values": {"magnetic_order": "antiferromagnetic", "kind_of_order_is_decided_in_this_method": true, "net_moment_μB_per_formula_unit": 0.0, "site_moments_μB": {"Ti1": [0.11, -0.11], "Ti2": [0.17, -0.17], "Ti3": [0.06, -0.06]}, "with_spin_orbit": {"sizes_of_spin_moments_μB": {"Ti": {"from": 0.06, "to": 0.17}}}, "without_it_on_the_same_k_points": {"sizes_of_spin_moments_μB": {"Ti": {"from": 0.06, "to": 0.17}}}, "list_of_orders": [{"order": "the ground state's order (spins opposed in all of the Ti2–Ti2 pairs at 5.14 Å)", "energy_meV_per_magnetic_atom": -4.0}, {"order": "parallel spins (0.1 μB on Ti)", "energy_meV_per_magnetic_atom": 0}, {"order": "no moments", "energy_meV_per_magnetic_atom": 2.5}]}, "structure": {"cell": {"a": 13.271, "b": 3.101, "c": 6.17, "beta": 105.03}, "sites": [["Ti", "2a", 0, 0, 0], ["Ti", "4i", 0.3318, 0, 0.1785], ["Ti", "4i", 0.335, 0, 0.648], ["Ta", "2c", 0, 0, 0.5], ["C", "4i", 0.1715, 0, 0.5933], ["C", "4i", 0.496, 0, 0.2411]], "relaxed_in": "r²SCAN", "starting_structure": "a calculated one from the Alexandria database"}, "ground_state": {"method": "r²SCAN", "program": "dft", "energy_above_hull_meV_per_atom": 67}, "notes_on_the_results": {"notes": ["By their coarse meshes of k-points, the list's energies can be several meV off.", "Spins are parallel out to 4.25 Å, and opposed in all of the Ti2–Ti2 pairs at 5.15 Å and in all of the Ti1–Ti2 pairs at 5.22 Å. The spins form (001) layers 1.1 to 3.8 Å apart, three up and three down. Only some starts reach its moments, and DFT often gives such a metal moments that the real one lacks, so this one's may not be real.", "This is the lowest state found from 11 collinear starts. The list's distances and energies, per magnetic atom, are from rougher runs with fewer k-points, on the structure relaxed from parallel spins. With the two compared states relaxed and with the full k-points, this state lies 5.0 meV per magnetic atom below parallel spins. The atoms that count as magnetic here are 3/5 of the Ti."]}}